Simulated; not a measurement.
{"formula": "LiPa5Se8", "space_group": "I-4", "property": "relaxed structure and formation energy", "method": {"name": "r²SCAN", "program": "dft", "known_error": "On compounds of Pa to Cm in our tests, with or without rVV10, it missed over 50 measured formation enthalpies by 0.07 to 0.08 eV per atom and 147 volumes by 2.2% on average. Its competing phases and elements may have used any of our builds. Put on one zero, their energies agreed within 0.13 meV per atom in nine of ten, but about one magnetic run in fifty ended in another state."}, "notes": ["A learned potential took the relaxation's first steps, and DFT finished it. No distortion of lower symmetry was looked for, except any that an order of spins or orbitals brings, so the crystal may be unstable against one.", "The values with spin–orbit coupling rest on a further run, with no atom moved and the spins started along c. All the others leave it out. With Pa to Cm we haven't tested the coupling's effect on the formation energy against measurement, and it can differ much between functionals and between programs.", "The hull is built from a list of measured and predicted phases of these elements, in the same method. Most of those were relaxed by a learned potential and then loosely by DFT, which in a few left the potential's cell as it was.", "In our tests the cohesive energies of Th to Cm missed by up to 1 eV per atom.", "The states at the Fermi level are averaged over about 0.1 eV.", "A label such as Pa1 counts that element's sites, in the structure's order.", "The formation energy is relative to bcc Li, tetragonal Pa and trigonal Se.", "Our list of phases has no other structure of this formula, so none was compared.", "Few compounds of Pa have been made, so a missing competing phase is likelier than usual.", "A partly filled 5f shell has several states in r²SCAN, and a calculation can end in one that is up to 0.1 eV per atom above the lowest, with another gap and another ranking of the magnetic orders.", "The moments on protactinium are the spins alone, without the orbital moment, which opposes the spin and is usually as large or larger. The real moments on protactinium, and their order, may be quite different, or they may vanish.", "Protactinium has no stable isotope, so this crystal is radioactive.", "r²SCAN puts the filled 5f levels of protactinium too high and the empty ones too low, which can close a gap, and then makes its magnetic order unreliable.", "r²SCAN can give a metal moments that are too large, or that the real one lacks, and can choose the wrong order."], "caution": "Some of these results are doubtful; see the notes after them.", "values": {"formation_energy_eV_per_atom": -1.514, "energy_above_hull_meV_per_atom": 64, "cohesive_energy_eV_per_atom": 5.35, "band_gap_eV": 0.0, "states_at_fermi_level_per_eV_per_atom": 0.5, "unenhanced_sommerfeld_coefficient_mJ_per_K2_per_mol_of_atoms": 1.17, "density_g_per_cm3": 8.95, "volume_Å3_per_atom": 23.78, "magnetic_order": "ferromagnetic", "kind_of_order_is_decided_in_this_method": true, "net_moment_μB_per_formula_unit": 9.91, "formation_energy_with_spin_orbit_eV_per_atom": -1.502, "band_gap_with_spin_orbit_eV": 0.0, "states_at_fermi_level_with_spin_orbit_per_eV_per_atom": 0.95, "dimensions_of_bonding": 3, "is_polar": false, "nearest_neighbours_Å": {"Li–Se": 2.78, "Pa–Se": 2.89}, "neighbours": {"Li": "8 Se (4 at 2.78 and 4 at 3.28 Å)", "Pa1": "8 Se (4 at 2.89 and 4 at 3.13 Å)", "Pa2": "8 Se at 2.92 to 3.16 Å and 2 Pa at 3.88 Å", "Se1": "1 Li at 2.78 Å and 5 Pa at 2.92 to 3.15 Å", "Se2": "5 Pa at 2.89 to 3.16 Å and 1 Li at 3.28 Å"}, "lowest_mixture_of_other_formulas": [{"formula": "Pa2Se3", "space_group": "Pnma", "share_of_atoms": 0.893, "formation_energy_eV_per_atom": -1.596, "structure_is_by_analogy": true}, {"formula": "Li2Se", "space_group": "Fm-3m", "share_of_atoms": 0.107, "formation_energy_eV_per_atom": -1.429, "structure_is_from": "the Materials Project"}], "energy_above_that_mixture_meV_per_atom": 64}, "structure": {"cell": {"a": 8.611, "c": 8.981}, "sites": [["Li", "2a", 0, 0, 0], ["Pa", "2c", 0, 0.5, 0.25], ["Pa", "8g", 0.1157, 0.2586, 0.6333], ["Se", "8g", 0.0745, 0.3115, 0.9602], ["Se", "8g", 0.0752, 0.18, 0.3137]], "relaxed_in": "r²SCAN", "before_relaxation": {"source": "a calculated one from the Alexandria database", "space_group": "I-4", "cell": {"a": 8.51, "c": 8.787}, "sites": [["Li", "2a", 0, 0, 0], ["Pa", "2c", 0, 0.5, 0.25], ["Pa", "8g", 0.1179, 0.2525, 0.6328], ["Se", "8g", 0.0731, 0.3162, 0.9604], ["Se", "8g", 0.0811, 0.1785, 0.3092]]}}, "notes_on_the_results": {"notes": ["Through its 8 Se, Li shares faces with 8 Pa, edges with 4 Pa, and corners with 8 Pa. Through its 8 Se, Pa1 shares faces with 8 Pa, edges with 4 Li, and corners with 8 Pa. Through its 8 Se, Pa2 shares faces with 2 Li and 6 Pa, edges with 4 Pa, and corners with 2 Li and 6 Pa.", "Spin–orbit coupling's change in the states at the Fermi level is so large that it may come from a sharp peak in the density of states, and is then unreliable."]}, "run_times": {"relaxation_and_ground_state": ["The learned potential PET-MAD, first guess at the structure, which DFT may not use (14 atoms): 12 s on 4 vCPUs (AMD EPYC).", "r²SCAN single point, 4 runs (14 atoms): from 36 s (96 k-points, light settings) to 2.5 min (96 k-points, spin-polarised, light settings) on 4 vCPUs (Intel Xeon), summing to 4.9 min.", "r²SCAN single point, 10 runs (spin-polarised): from 29 s (14 atoms, 96 k-points, light settings) to 3.2 min (28 atoms, 48 k-points, light settings) on 16 vCPUs (Intel Xeon), summing to 13 min.", "r²SCAN relaxation, 2 runs (14 atoms, spin-polarised): 51 s (108 k-points, 5 steps) and 2.0 min (5×5×5 k-mesh, 7 steps) on 16 vCPUs (Intel Xeon).", "r²SCAN single point with band energies, 2 runs (14 atoms, 256 k-points, spin-polarised): 86 s (bands at 16 k-points) and 2.1 min (bands at 128 k-points) on 16 vCPUs (Intel Xeon).", "r²SCAN single point with density of states (14 atoms, 4×4×4 k-mesh, 8×8×8 k-mesh for the density of states, spin-polarised): 70 s on 16 vCPUs (Intel Xeon).", "r²SCAN+SOC single point with density of states (14 atoms, 4×4×4 k-mesh, 8×8×8 k-mesh for the density of states): 3.5 min on 16 vCPUs (Intel Xeon).", "Together these used 6.8 vCPU-hours."]}}